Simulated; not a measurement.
{"formula": "Sr4MnP4", "space_group": "P4_2/nmc", "property": "magnetic ground state among collinear orders", "method": {"name": "r²SCAN+rVV10", "program": "dft", "known_error": "On metals of V to Ni other than oxides and halides in our tests, it told rightly whether a magnet has a net moment or is an antiferromagnet in 82 of 96, made strong magnets' net moments 14% too large on average, and gave moments to 13 of 22 that have no magnetic order. Its competing phases and elements may have used any of our builds. Put on one zero, their energies agreed within 0.13 meV per atom in nine of ten, but about one magnetic run in fifty ended in another state."}, "notes": ["The moments are spins alone, and a site's is that within a sphere whose radius is about 0.4 of its atom's shortest bond.", "The polarisation is averaged over about 0.1 eV.", "r²SCAN+rVV10 can give a metal moments that are too large, or that the real one lacks, and can choose the wrong order."], "caution": "Some of these results are doubtful; see the notes after them.", "values": {"magnetic_order": "ferromagnetic", "kind_of_order_is_decided_in_this_method": true, "net_moment_μB_per_formula_unit": 3.0, "magnetisation_T": 0.14, "site_moments_μB": {"Mn": 3.05, "P": -0.09}, "spin_polarisation_at_fermi_level_percent": 100, "whole_band_gap_of_the_insulating_spin_eV": 1.37, "list_of_orders": [{"order": "parallel spins", "energy_meV_per_magnetic_atom": 0}, {"order": "spins opposed in half of the Mn–Mn pairs at 6.34 Å and 1/4 at 6.94 Å", "energy_meV_per_magnetic_atom": 34}, {"order": "spins opposed in all of the Mn–Mn pairs at 6.34 Å and half at 6.94 Å", "energy_meV_per_magnetic_atom": 65}, {"order": "spins opposed in none of the Mn–Mn pairs at 6.34 Å and half at 6.94 Å", "energy_meV_per_magnetic_atom": 92}]}, "structure": {"origin_choice": 2, "cell": {"a": 8.734, "c": 6.337}, "sites": [["Sr", "8g", 0.25, 0.0215, 0.5704], ["Mn", "2a", 0.75, 0.25, 0.75], ["P", "8g", 0.25, 0.5257, 0.0567]], "relaxed_in": "r²SCAN+rVV10", "starting_structure": "a calculated one from the Alexandria database"}, "ground_state": {"method": "r²SCAN+rVV10", "program": "dft", "energy_above_hull_meV_per_atom": 90}, "notes_on_the_results": {"notes": ["By their coarse meshes of k-points, the list's energies can be several meV off.", "This is the lowest state found from five collinear starts. The list's distances and energies, per Mn, are from rougher runs with fewer k-points, on the structure relaxed from parallel spins. With the two compared states relaxed and with the full k-points, the best other state of short period (spins opposed in none of the pairs at 6.34 Å and half at 6.94 Å) lies 89 meV per Mn higher. An order that turns over less often, as with two layers up and two down, or unevenly, as with one spin in four, lies closer to parallel spins, at +33 meV per Mn with the full k-points, but isn't counted as the best other state. At least one more order whose period is longer than the shortest in its direction lies closer too, and isn't counted either. The list leaves out further states, from +162 up.", "It is a half-metal, with its gap in the minority spin."]}}